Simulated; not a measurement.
{"formula": "Y4Hf3O12", "space_group": "P-1", "property": "point defect", "of": {"defect": "Hf on Y's site", "site": ["Y", "2i", 0.1139, 0.1332, 0.4016]}, "method": {"name": "DD-RSH-CAM supercell at one k-point, with the atoms held where r²SCAN left them after a search in PBEsol, and corrected for its size", "program": "VASP 6.6.1, with our DFT code for the band gap and the permittivities, and pydefect 0.10.1 for the correction"}, "notes": ["Where Hf has a partly filled d or f shell, its levels are less sure, since its structures and spins come from semilocal functionals, and a hybrid too can misplace such a shell.", "Only the nearest neighbours are listed, so longer bonds may be left out.", "The remaining notes are on the crystal's structure and ground state.", "The gap in r²SCAN is typically 20 to 30% too narrow, by our tests."], "caution": "Some of these results are doubtful; see the notes after them.", "values": {"host_band_gap_eV": 7.37, "stable_charges": [1, -1], "transition_levels": [{"charges": "+1/-1", "above_valence_band_eV": 6.08, "below_conduction_band_eV": 1.29}]}, "structure": {"cell": {"a": 6.336, "b": 6.432, "c": 12.714, "alpha": 99.26, "beta": 99.21, "gamma": 99.31}, "sites": [["Y", "2i", 0.1139, 0.1332, 0.4016], ["Y", "2i", 0.1909, 0.3888, 0.6822], ["Y", "2i", 0.2045, 0.3902, 0.1815], ["Y", "2i", 0.358, 0.6951, 0.9483], ["Hf", "2i", 0.1073, 0.1426, 0.9055], ["Hf", "2i", 0.3525, 0.6708, 0.4476], ["Hf", "2i", 0.4911, 0.9929, 0.7467], ["O", "2i", 0.0647, 0.8337, 0.9622], ["O", "2i", 0.0698, 0.4129, 0.8426], ["O", "2i", 0.0916, 0.8182, 0.4615], ["O", "2i", 0.0952, 0.4338, 0.343], ["O", "2i", 0.1796, 0.0545, 0.7165], ["O", "2i", 0.1851, 0.0328, 0.2039], ["O", "2i", 0.3132, 0.402, 0.028], ["O", "2i", 0.3287, 0.423, 0.534], ["O", "2i", 0.4223, 0.076, 0.9046], ["O", "2i", 0.4263, 0.7005, 0.2944], ["O", "2i", 0.4273, 0.6835, 0.7783], ["O", "2i", 0.476, 0.1161, 0.4106]], "relaxed_in": "r²SCAN", "starting_structure": "a guess, made by putting other elements into another crystal's structure, and relaxing or resizing it with learned potentials"}, "ground_state": {"method": "r²SCAN", "program": "our DFT code", "energy_above_hull_meV_per_atom": 10, "magnetic_order": "none"}, "notes_on_the_results": {"notes": ["Charges from +1 to −1 were calculated, in a supercell of 114 atoms whose images lie 9.7 Å apart. There, at one mean-value k-point, away from Γ, VASP relaxed 13 defect structures with PBEsol, and then, with r²SCAN, the best at each charge that the defect held. A relaxation stops, often at its first step in the second functional, once it is predicted to gain under 4 meV more in the first or 8 meV in the second, and that gain is counted. One that runs out of steps may have up to 50 meV left. The size correction (after Kumagai and Oba) uses a static permittivity of 17 to 21 by axis. Of three sites it is on the one that is lowest at a charge of +1, by 0.05 and 0.14 eV in PBEsol. Its other charges were started only there, and on another site its levels may differ. Of the four sites that Y has, only three were calculated.", "VASP then ran DD-RSH-CAM on four of the defect's structures and on the perfect cell, with the atoms held. Those are the states that were stable in r²SCAN or might become so, with any other spin that lay lowest in PBEsol but that neither of the two could hold, and the hybrid hasn't tested any other charge. The valence-band top is the perfect cell's highest level, moved by r²SCAN's step from its k-point to the true top, and the gap of 7.4 eV is DD-RSH-CAM's by our DFT code. These values leave out spin–orbit coupling, which hardly changes the ground state's gap. DD-RSH-CAM's share of exact exchange falls from 100% at short range to 24% at long range, which is the inverse of the crystal's electronic permittivity, and is half way between at 0.3 Å. Where a band edge is made of d levels whose shell isn't full, DD-RSH-CAM's gap can be far too wide: by 1 to 3 eV in the monoxides from MnO to NiO (Liu et al., 2020, J. Phys.: Condens. Matter 32, 015502). In our tests it is 0.7 eV too wide in TiO₂, whose shell is empty, and in LiCoO₂, whose cobalt has no moment, it is 6.5 eV where HSE06 gives 4.2.", "As the Fermi level rises through the gap, the defect's charge goes from +1 to −1. (+1/−1) lies 6.08 eV above the valence-band top and 1.29 eV below the conduction-band bottom. It takes more than one electron at once (negative U), and there the charge 0 lies 0.14 eV higher.", "Counting from the valence-band top, the study from r²SCAN's energies, in HSE06's gap of 6.1 eV, has (+1/0) at 5.14 eV; (0/−1) at 5.15 eV. That puts (+1/0) 0.98 eV and (0/−1) 0.97 eV below HSE06's conduction-band bottom. That study's energy at a charge of 0 isn't plain r²SCAN's, whose self-interaction tends to spread a carrier. The trapped electron's energy is taken from its orbital, as calculated in the same structure without that carrier. Not all of that study's levels are settled.", "At a charge of +1, it has 7 O at 2.03 to 2.82 Å, where Y had 7 O at 2.20 to 2.62 Å. At a charge of −1, it has 7 O at 2.02 to 2.33 Å, where Y had 7 O at 2.20 to 2.62 Å.", "With self-interaction taken out, the study in r²SCAN traps an electron 0.98 eV from the conduction-band bottom, at a charge of 0. Methods can differ by half an eV or more on such a carrier, even on one structure.", "The remaining notes are on the crystal's structure and ground state.", "The crystal lies 10 meV per atom above another structure of this formula, one from our own calculations in space group P-1 too but with its atoms arranged differently."], "on_the_method": {"known_error": "This sort of defect wasn't checked systematically, but donors' levels deeper than 0.1 eV were 0.4 eV from measured ones on average, and anion vacancies' 0.2 eV."}}, "run_times": {"this_property": ["Our DFT code, r²SCAN DFPT permittivity and Born charges with their ground state (38 atoms, 24 k-points, further k-points of its own for the field's response): 34 s on 16 vCPUs (AMD EPYC).", "Our DFT code, RPA@r²SCAN dielectric matrix at one q-point with its ground state (38 atoms, 2 k-points, 2,066 empty bands, 150 eV screening cutoff): 2.9 min on 16 vCPUs (Intel Xeon).", "Our DFT code, DD-RSH-CAM single point (38 atoms, 12 k-points): 3.6 min on 16 vCPUs (AMD EPYC).", "Our DFT code, DD-RSH-CAM's screened stand-in single point with band energies (38 atoms, 12 k-points, bands at 6 k-points): 5.8 min on 16 vCPUs (AMD EPYC).", "Our DFT code, r²SCAN single point (38 atoms, 24 k-points): 10 s on 16 vCPUs (AMD EPYC).", "Our DFT code, HSE06 single point with band energies (38 atoms, 12 k-points, bands at 6 k-points): 7.8 min on 16 vCPUs (AMD EPYC).", "Our DFT code, r²SCAN single point with band energies (38 atoms, 50 k-points, bands at 4 k-points): 20 s on 16 vCPUs (Intel Xeon).", "Our DFT code, r²SCAN DFPT Γ-point phonons, permittivity and Born charges with their ground state (38 atoms, 24 k-points, further k-points of its own for the field's response): 3.6 min on 16 vCPUs (AMD EPYC).", "pydefect, finite-size charge corrections, 22 runs: 2 to 6 s each on 4 vCPUs (AMD EPYC), summing to 68 s.", "Its runs, timed or not, include those on the perfect crystal, and the semilocal search for the defect's structures."]}}